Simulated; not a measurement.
{"formula": "SrAu5", "space_group": "F-43m", "property": "orbital make-up of the electronic states", "method": {"name": "r²SCAN, with Löwdin's projections of the states", "program": "our DFT code", "known_error": "In our tests on 61 crystals, our DFT code and VASP agreed within 0.05 eV on a centre and 1 point on a share nine times in ten, but another choice of orbitals often changes a share by 10 to 60% of itself, and typically moves a centre by 0.1 eV, or by 0.3 for an early metal's d and 0.7 for a metal's p."}, "notes": ["Our DFT code projects the states on free atoms' orbitals, made orthogonal by Löwdin's method, and our own script averages over energy, so counts and shares are approximate.", "A shell's centre is the mean energy of the middle 80% of its filled states, over all its element's atoms, and its marks are the means around their 10% and 90% points. Its count includes its share of the bonds, so a formally empty shell has one too.", "Energies are from the Fermi level, and states are counted down to −12 eV. A shell may have gaps between its marks, so its centre is a mean and needn't be a level. Weight in a distant band can pull a mark far out, and the centre too.", "Densities of states are of both spins, and are converged to about 5%, except beside narrow peaks and in dips. Those at the Fermi level are averaged over about 0.1 eV, so beside a steep edge they take in its tail.", "The empty d shell of Sr is projected on for the shares, and not for the counts.", "The d shell of Sr is wide enough to take in part of the neighbours' states, so its weight at the Fermi level can be too high.", "These states are calculated without spin–orbit coupling, which would split Au 5d."], "caution": "Some of these results are doubtful; see the notes after them.", "values": {"filled_shells": {"Au 5d": {"electrons_per_atom": 9.8, "centre_eV": -4.58, "lower_mark_eV": -6.4, "upper_mark_eV": -3.0}}, "states_at_the_fermi_level_per_eV_per_atom": 0.25, "mean_states_per_eV_per_atom_in_ranges_from_the_fermi_level": {"−1.5 to 0 eV": 0.18, "−0.3 to 0 eV": 0.24, "0 to 0.3 eV": 0.39, "0 to 1.5 eV": 0.33}, "shares_at_the_fermi_level_percent": {"Au 5d": 21, "Sr 4d": 15, "the rest": 64}, "states_at_the_fermi_level_per_eV_per_atom_of_its_element": {"Sr 4d": 0.23, "Au 5d": 0.062}}, "structure": {"cell": {"a": 7.895}, "sites": [["Sr", "4a", 0, 0, 0], ["Au", "4c", 0.25, 0.25, 0.25], ["Au", "16e", 0.6245, 0.6245, 0.6245]], "relaxed_in": "r²SCAN", "starting_structure": "a guess, made by putting other elements into another crystal's structure, and relaxing or resizing it with learned potentials"}, "ground_state": {"method": "r²SCAN", "program": "our DFT code", "energy_above_hull_meV_per_atom": 29, "magnetic_order": "none"}, "notes_on_the_results": {"notes": ["Within 1.5 eV of the Fermi level the density of states, per eV and atom and averaged over about 0.1 eV, is highest (0.53) at +0.35 eV. It stays above half of that from +0.03 to +0.97 eV. Within 1.5 eV of the Fermi level it is lowest (0.082) at the upper end of that range.", "The rest of the states lies in shells that aren't named, such as most elements' outer s, or in no orbital, as between the atoms. At the Fermi level it is so large that the named shells are a poor description. Most metals' empty p shells aren't projected on, so their neighbours' counts and shares take in part of that weight.", "The remaining notes are on the crystal's structure and ground state.", "The crystal lies 29 meV per atom above another structure of this formula, a measured one (COD 1510572) in space group P6/mmm."]}, "run_times": {"this_property": ["Our DFT code, r²SCAN single point with density of states, 2 runs (6 atoms, 8×8×8 k-mesh, 15×15×15 k-mesh for the density of states): 55 to 84 s each on 4 vCPUs (Intel Xeon).", "Of these, the runs added for the analysis of the shells (methods run: r²SCAN) used 3.7 vCPU-minutes.", "Of these, the runs added for the analysis of the Fermi level (methods run: r²SCAN) used 5.6 vCPU-minutes.", "A calculation may also rest on runs that weren't added for it."]}}